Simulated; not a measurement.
{"formula": "Ni4Rh3Ir2", "space_group": "C2/m", "property": "Bader charges", "method": {"name": "r²SCAN, with Bader's analysis of the density", "program": "our DFT code", "known_error": "In our tests on over 100 crystals, our DFT code's and VASP's mean charges of an element differed by 0.01 e in the median, and by about 0.3 e at most, in perchlorates, where our DFT code's match a calculation with all the electrons."}, "notes": ["Sites are numbered by element in the order of the structure's list, and are given only where an element's atoms differ by 0.05 e or more.", "A Bader charge is not an oxidation state: in a salt it's usually smaller, and in an alloy it also counts how the atoms share the space.", "Our own script averages the atoms' charges, and gives any maximum of the density on a bond between two like atoms of a non-metal or metalloid to those atoms.", "Electrons between the atoms, as in an electride, count as an atom's unless the density has a maximum there.", "The values leave out spin–orbit coupling.", "The remaining notes are on the crystal's structure and ground state.", "The magnetic orders were compared without spin–orbit coupling, which is strong on Rh, and can change which is lowest.", "r²SCAN can give a metal moments that are too large, or that the real one lacks, and can choose the wrong order."], "structure": {"cell": {"a": 13.675, "b": 2.644, "c": 6.337, "beta": 90.08}, "sites": [["Ni", "4i", 0.2227, 0, 0.3386], ["Ni", "4i", 0.4439, 0, 0.6651], ["Rh", "2a", 0, 0, 0], ["Rh", "4i", 0.1113, 0, 0.6585], ["Ir", "4i", 0.3328, 0, 0.9932]], "relaxed_in": "r²SCAN", "starting_structure": "a calculated one from the Alexandria database"}, "values": {"mean_charges_e": {"Ni": 0.21, "Rh": -0.12, "Ir": -0.24}, "charges_of_unlike_sites_e": {"Rh1": -0.07, "Rh2": -0.14}, "mean_basin_volumes_Å3": {"Ni": 10.6, "Rh": 14.0, "Ir": 15.0}}, "ground_state": {"method": "r²SCAN", "program": "our DFT code", "energy_above_hull_meV_per_atom": 55, "magnetic_order": "ferromagnetic"}, "run_times": {"this_property": ["Our DFT code, r²SCAN single point with Bader charges (9 atoms, 800 k-points, spin-polarised): 84 s on 16 vCPUs (Intel Xeon)."]}}